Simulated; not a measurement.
{"formula": "Al4C3", "space_group": "R-3m", "property": "point defect", "of": {"defect": "Ga on Al's site", "site": ["Al", "6c", 0, 0, 0.2935]}, "method": {"name": "r²SCAN supercell at one k-point, searched from several starting structures in PBEsol, corrected for its size, and set against HSE06's band edges", "program": "VASP 6.6.1, with our DFT code for the band edges and the permittivity, and pydefect 0.10.1 for the correction", "known_error": "This sort of defect wasn't checked systematically, but donors' levels deeper than 0.1 eV were 0.4 eV from measured ones on average, and anion vacancies' 0.6 eV; formation energies were 0.5 eV off for Schottky and Frenkel pairs, nearly all in halides, and a like calculation of neutral oxygen vacancies was 0.8 eV off."}, "notes": ["Aligned by the mean electrostatic potential, HSE06's valence-band top lies 0.50 eV below r²SCAN's, and its conduction-band bottom 0.04 eV below r²SCAN's, whose gap is 1.70 eV with the supercell's settings. Unless it is said below, a deep level stays put while those edges move, so its depth changes by that edge's shift.", "The remaining notes are on the crystal's structure and ground state.", "The gap in r²SCAN is typically 20 to 30% too narrow, by our tests."], "caution": "Some of these results are doubtful; see the notes after them.", "values": {"host_band_gap_eV": 2.16, "stable_charges": [0], "transition_levels": [], "formation_energy_with_fermi_level_at_valence_band_top_eV": {"0": 0.85, "-1": 3.5}, "formation_energy_with_fermi_level_in_mid_gap_eV": 0.85, "growth_for_these_energies": {"favours_the_defect": "most", "chemical_potentials_from_elements_at_0_K_eV": {"Ga": 0.0, "Al": -0.39}, "in_equilibrium_with": ["elemental C", "elemental Ga"]}}, "structure": {"cell": {"a": 3.337, "c": 24.948}, "sites": [["Al", "6c", 0, 0, 0.1301], ["Al", "6c", 0, 0, 0.2935], ["C", "3a", 0, 0, 0], ["C", "6c", 0, 0, 0.2168]], "relaxed_in": "r²SCAN", "starting_structure": "a measured one from the Crystallography Open Database"}, "ground_state": {"method": "r²SCAN", "program": "our DFT code", "energy_above_hull_meV_per_atom": 0, "magnetic_order": "none"}, "notes_on_the_results": {"notes": ["Charges from +2 to −2 were calculated, in a supercell of 63 atoms whose images lie 9.8 Å apart. There, at one k-point, VASP relaxed 14 defect structures with PBEsol, and then, with r²SCAN, the best at each charge that the defect held. A relaxation stops, often at its first step in the second functional, once it is predicted to gain under 4 meV more in the first or 8 meV in the second, and that gain is counted. One that runs out of steps may have up to 50 meV left. The size correction (after Kumagai and Oba) uses a static permittivity of 15.3 to 17.1 by axis. Of two sites it is on the one that is lowest at a charge of 0, by 0.10 eV in PBEsol. Its other charges were started only there, and on another site its levels may differ.", "The defect is neutral at every Fermi level, with no level in the gap. No negative state was found to be stable in the gap (though the crossing (0/−1) lies only 0.49 eV inside the conduction band).", "At a charge of 0, it has 4 C at 1.94 to 2.22 Å, where Al had 4 C at 1.91 to 2.17 Å.", "With the Fermi level at the valence-band top, the formation energy is 6.47 eV at a charge of −2. By these runs that charge is never stable, and in a larger cell the defect may not keep it.", "At a charge of −1, where it isn't stable, the last carriers may be the band's own, which only so small a cell holds near the defect. An electron that might trap itself beside it wasn't sought. Only the nearest neighbours are listed, so longer bonds may be left out."]}, "run_times": {"this_property": ["Our DFT code, r²SCAN single point (7 atoms, 121 k-points): 3 s on 4 vCPUs (AMD EPYC).", "Our DFT code, HSE06 single point with band energies (7 atoms, 121 k-points, bands at 3 k-points): 17 s on 16 vCPUs (AMD EPYC).", "Our DFT code, r²SCAN single point with band energies (7 atoms, 432 k-points, bands at 4 k-points): 2 s on 4 vCPUs (AMD EPYC).", "Our DFT code, r²SCAN DFPT Γ-point phonons, permittivity and Born charges with their ground state (7 atoms, 256 k-points, 256-point k-mesh for the field's response in a reduced basis): 94 s on 16 vCPUs (Intel Xeon).", "pydefect, finite-size charge corrections, 15 runs: 2 to 3 s each on 4 vCPUs, summing to 33 s.", "Its runs, timed or not, include those on the perfect crystal, and any on an element, but not those behind its hull of competing phases."]}}